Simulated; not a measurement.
{"what": "The least recoil energy that knocks SiF off a surface, as in sputtering and in the ion step of plasma atomic layer etching", "surface": "Si(111), with one Cl on each top Si atom, then modified (Cl replaced by F: 1 in the cell, or 0.9 per nm²)", "kick": "It's given to the group SiF, led by its Si, along the outward normal. All its atoms get the same velocity, whereas a real collision usually hits one. Of a recoil of the Si alone, only 60% would be the motion of the group as a whole, so its threshold could be quite different.", "series": "Other records change the material, its ending, the modifier, its coverage, the kicked atoms or the angle.", "method": "Born–Oppenheimer molecular dynamics in plane-wave PAW DFT, with r²SCAN in VASP, a cutoff of 400 eV and no dipole correction. It has a shifted 2×2 mesh, Gaussian smearing of 0.08 eV, whose free energy it follows, and the PAW files Cl, F, H and Si.", "search": "The kicked atoms are given one common velocity, and the rest start still, at 0 K. Velocity Verlet moves them on VASP's forces, with no thermostat and a time step that keeps each move under about 0.1 Å. As bonds stretch, the electrons are solved again from spin-polarised starts, and a lower state is taken. A trial near the threshold then goes back to about where that state became the lower. The energy that it still gains is added to the outward motion of the kicked atoms and their ligands. A trial ends once the leading atom has turned back, or has come clear, with whatever it carries, by 2.5 Å more than the covalent radii's sum and at least 4 Å, or by 0.8 Å less once it's over the whole slab and pulled by under 0.2 eV/Å. One that does neither in 1.6 ps or 700 steps, or that nears the slab's next image, counts as not leaving. One that is clear counts as leaving if it has energy to spare. That is its kinetic energy along the normal, less the binding that remains and the numerical drift of the total energy, of which a hot molecule, or one with atoms that weren't kicked, is charged only its rise's share. The binding comes from the slab and the fragment calculated apart, each neutral and as it stands. Kicks are tried until one that takes it off and one that doesn't lie within 6%. That assumes that a stronger kick never does less, which can fail where the atom runs into others or can take them with it. Where that seemed likely, a weaker kick was tried too.", "limits": "This is one site and one direction, and counts only the first flight. What leaves is taken to be neutral, and the electrons stay in their lowest state that was found. Their total spin is free to change, which a real flight may be too quick for, and would then cost more. There are no vibrations, which would spread the threshold, and no spin–orbit coupling, which would lower it for a heavy open-shell atom. It isn't the ion energy at which sputtering begins, since an ion passes on only part of its energy, and that has to be turned outwards.", "check_against_measurements": "Three thresholds in r²SCAN were checked against electron-beam damage. A threshold's largest part is the energy to free an atom, which was checked by 24 elements' cohesive energies, without zero-point or spin–orbit terms. In r²SCAN those are a mean of 0.36 eV (6%) off, and the differences between elements 0.51 eV (25%), of which 94% have the right sign. The three thresholds meet the marks that were set beforehand, but those differences miss theirs, of 20%, so a comparison between elemental solids is rough. Si's own cohesive energy is 4.67 eV, 0.2% over its sublimation enthalpy at 298 K (CODATA, 1989). Its bonds to other elements weren't checked.", "slab": "Cl₈FH₉Si₅₄, over 115 Å². The slab was cut from the bulk crystal, with 3 bilayers and an H-capped back. The lowest bilayer and its H are held. The modified layer is the lowest, in r²SCAN+rVV10 in our DFT code, of those that learned potentials proposed after 4,534 trial structures. A plasma leaves a layer that is less ordered, and often thicker. Its lattice is r²SCAN+rVV10's, from our DFT code. Its free atoms were relaxed in r²SCAN in VASP, to a largest force of 0.02 eV/Å.", "threshold_in_r²SCAN": {"eV": 7.38, "between_eV": [7.329, 7.732], "found": "where the spare energy vanishes, by interpolation", "the_Si_leaves_just_above_it_as": "SiF", "ratio_to_the_frozen_removal_energy": 1.19}, "the_kicked_atoms": {"about": "In r²SCAN, before the kick. Bonds are judged by distance, up to 1.25 times the covalent radii's sum, but none is counted between a compound's cations, and only one for an H on a non-metal. Bader's charges scatter by about 0.1 e between like atoms, and divide a bond between the host's own atoms unreliably.", "kicked_mass_Da": 47.1, "depth_of_the_Si_under_the_highest_atom_Å": 2.07, "bonds_to_the_rest_Å": {"Si–Si": [2.35, 2.35, 2.35]}, "bonds_within_the_group_Å": {"Si–F": [1.61]}, "Bader_charges_e": {"the_kicked_Si": 0.77, "the_whole_group": -0.08, "mean_of_the_atoms_that_hold_it": {"Si": 0.08}}, "the_slab's_gap_on_these_k_points_eV": 1.36}, "frozen_removal_energy": {"about": "The energy to take the kicked atoms far away with every atom frozen, theirs and the slab's, as single points on the r²SCAN structure. The slab and the free atoms are each neutral, and each the lowest that a few starting spins led to. The other methods start from r²SCAN's electronic states, and only rVV10 has long-range dispersion. Nothing relaxes, so it's more than a desorption energy.", "eV": {"r²SCAN": 6.19, "r²SCAN+rVV10": 6.4, "PBEsol": 5.97, "RPBE": 5.24, "HSE06": 6.28}, "the_methods": "agree that it costs energy", "spread_eV": 1.16, "spread_%_of_r²SCAN's": 18.8, "moments_in_r²SCAN_μB": {"free SiF": 1, "the slab that is left": 0.0}, "note": "A level of the slab's is partly filled, by the smearing or at only some k-points, so its moment isn't an isolated vacancy's."}, "trials_in_r²SCAN": [{"kick_eV": 7.329, "outcome": "SiF comes clear, but would fall back", "after_fs": 164, "steps_calculated": 67, "highest_rise_of_the_group's_centre_Å": 4.03, "kinetic_energy_along_the_normal_eV": 0.43, "binding_that_remains_eV": 0.35, "spare_eV": -0.06, "gained_by_changes_of_spin_state_eV": 0.02, "drift_of_the_total_energy_%_of_the_kick": 1.9}, {"kick_eV": 7.732, "outcome": "SiF leaves", "after_fs": 146, "steps_calculated": 54, "highest_rise_of_the_group's_centre_Å": 4.15, "kinetic_energy_along_the_normal_eV": 0.77, "binding_that_remains_eV": 0.32, "spare_eV": 0.4, "gained_by_changes_of_spin_state_eV": 0.03, "drift_of_the_total_energy_%_of_the_kick": 0.6}, {"kick_eV": 8.962, "outcome": "SiF leaves", "after_fs": 108, "steps_calculated": 57, "highest_rise_of_the_group's_centre_Å": 4.19, "kinetic_energy_along_the_normal_eV": 2.25, "binding_that_remains_eV": 0.37, "spare_eV": 1.77, "gained_by_changes_of_spin_state_eV": 0.04, "drift_of_the_total_energy_%_of_the_kick": 1.3}], "the_slowest_flight_that_left": {"about": "In r²SCAN, after the kick of 7.732 eV. The rise, the kinetic energy and the pull are along the normal, for the centre of mass of the kicked atoms with any ligands that hung on them, less any that have broken away. Their moment is that within the PAW spheres, which hold only part of it.", "columns": ["fs", "rise_Å", "kinetic_energy_eV", "the_cell's_potential_energy_eV", "pull_back_eV_per_Å", "moment_μB"], "rows": [[9.38, 0.52, 6.82, 0.91, 3.34, 0.0], [19.89, 1.03, 4.71, 2.8, 4.55, 0.0], [33.26, 1.54, 2.71, 4.57, 2.84, 0.0], [49.62, 2.03, 1.96, 5.22, 0.68, 0.08], [67.88, 2.52, 1.57, 5.49, 0.77, 0.08], [90.71, 3.06, 1.2, 6.29, 0.58, 0.11], [113.59, 3.54, 0.96, 6.33, 0.38, 0.18], [139.74, 4.03, 0.79, 6.3, 0.25, 0.23]], "hardest_pull_eV_per_Å": 4.55, "at_a_rise_of_Å": 1.03, "as_SiF_comes_clear": {"angle_from_the_normal_deg": 3, "kinetic_energy_of_its_sideways_motion_eV": 0.0, "kinetic_energy_of_its_rotation_and_vibration_eV": 0.01, "kinetic_energy_of_the_slab_eV": 0.69, "largest_move_of_an_atom_of_the_slab_Å": 0.26}}, "tests_of_the_method": {"The frozen removal energy in r²SCAN on a Γ-centred 3×3 mesh": {"eV": 6.18, "difference_eV": 0.0, "difference_%": 0.0}}, "structure": {"about": "In Å, with atoms counted from 0.", "cell": [[11.531, 0.0, 0.0], [-5.766, 9.986, 0.0], [0.0, 0.0, 24.6]], "symbols": ["Si", "Si", "Si", "Si", "Si", "Si", "Si", "Si", "Si", "Si", "Si", "Si", "Si", "Si", "Si", "Si", "Si", "Si", "H", "H", "H", "H", "H", "H", "H", "H", "H", "Si", "Si", "Si", "Si", "Si", "Si", "Si", "Si", "Si", "Si", "Si", "Si", "Si", "Si", "Si", "Si", "Si", "Si", "Si", "Si", "Si", "Si", "Si", "Si", "Si", "Si", "Si", "Si", "Si", "Si", "Si", "Si", "Si", "Si", "Si", "Si", "Cl", "Cl", "Cl", "Cl", "Cl", "Cl", "Cl", "Cl", "F"], "positions": [[1.922, 7.767, 3.495], [5.766, 1.11, 3.495], [3.844, 4.438, 3.495], [5.766, 7.767, 3.495], [9.609, 1.11, 3.495], [7.687, 4.438, 3.495], [-1.922, 7.767, 3.495], [1.922, 1.11, 3.495], [0.0, 4.438, 3.495], [0.0, 6.658, 4.28], [3.844, 0.0, 4.28], [1.922, 3.329, 4.28], [3.844, 6.658, 4.28], [7.687, 0.0, 4.28], [5.766, 3.329, 4.28], [-3.844, 6.658, 4.28], [0.0, 0.0, 4.28], [-1.922, 3.329, 4.28], [1.922, 7.767, 2.0], [5.765, 1.11, 2.0], [3.843, 4.438, 2.0], [5.765, 7.767, 2.0], [9.609, 1.11, 2.0], [7.687, 4.438, 2.0], [-1.922, 7.767, 2.0], [1.922, 1.11, 2.0], [0.0, 4.438, 2.0], [3.843, 6.658, 6.63], [7.687, 0.0, 6.628], [5.765, 3.33, 6.628], [-3.845, 6.658, 6.63], [-0.001, 0.0, 6.63], [-1.923, 3.329, 6.627], [-0.001, 6.659, 6.627], [3.843, 0.0, 6.628], [1.922, 3.329, 6.627], [1.92, 5.547, 7.411], [0.0, 8.878, 7.414], [3.844, 2.219, 7.414], [5.765, 5.548, 7.419], [3.843, 8.877, 7.419], [7.687, 2.219, 7.414], [-1.921, 5.547, 7.41], [-3.844, 8.877, 7.419], [0.0, 2.221, 7.411], [5.765, 5.547, 9.776], [3.843, 8.877, 9.776], [7.687, 2.219, 9.769], [-1.923, 5.548, 9.764], [-3.844, 8.877, 9.776], [-0.001, 2.219, 9.765], [1.921, 5.548, 9.765], [-0.001, 8.876, 9.768], [3.843, 2.219, 9.769], [3.84, 4.438, 10.538], [1.92, 7.764, 10.538], [5.765, 1.109, 10.539], [7.691, 4.438, 10.538], [5.765, 7.766, 10.545], [9.61, 1.112, 10.538], [0.0, 4.438, 10.532], [-1.921, 7.764, 10.538], [1.92, 1.112, 10.538], [1.905, 7.741, 12.598], [5.765, 1.111, 12.599], [5.765, 7.768, 12.605], [9.624, 1.138, 12.598], [-1.906, 7.74, 12.598], [1.906, 1.138, 12.598], [3.811, 4.44, 12.598], [7.719, 4.44, 12.598], [-0.001, 4.439, 12.145]], "held_atoms": [0, 1, 2, 3, 4, 5, 6, 7, 8, 9, 10, 11, 12, 13, 14, 15, 16, 17, 18, 19, 20, 21, 22, 23, 24, 25, 26], "kicked_atoms": [60, 71], "direction_of_the_kick": [0, 0, 1], "moves_of_over_0.2_Å_by_the_end_of_the_trial_at_7.732_eV": {"Si 48": [0.21, -0.13, 0.07], "Si 50": [-0.03, 0.24, 0.09], "Si 51": [-0.22, -0.09, 0.09], "Si 60": [-0.12, 0.07, 4.14], "F 71": [0.0, 0.0, 4.17]}}, "run_times": ["r²SCAN relaxation in VASP (72 atoms): 229 s on 32 vCPUs (AMD EPYC).", "single point in VASP (r²SCAN), 7 runs (70 to 72 atoms): 71 to 492 s each on 32 vCPUs (AMD EPYC, Intel Xeon).", "single points of a free atom or molecule in VASP, in several spin states (r²SCAN), 4 runs (2 atoms): 44 to 67 s each on 16 vCPUs (AMD EPYC, Intel Xeon).", "a leg of a r²SCAN trajectory in VASP, 6 runs (72 atoms): 1,049 to 4,847 s each on 32 vCPUs (AMD EPYC, Intel Xeon).", "single points in VASP (r²SCAN, r²SCAN+rVV10, PBEsol, RPBE), 2 runs (70 to 72 atoms): 178 to 193 s each on 32 vCPUs (AMD EPYC).", "single points of a free atom or molecule in VASP, in several spin states (r²SCAN, r²SCAN+rVV10, PBEsol, RPBE) (2 atoms): 48 s on 16 vCPUs (AMD EPYC).", "r²SCAN single point in VASP, with Bader's charges by critic2 (72 atoms): 163 s on 32 vCPUs (AMD EPYC).", "single points in VASP (r²SCAN, HSE06), 2 runs (70 to 72 atoms): 866 to 947 s each on 32 vCPUs (AMD EPYC).", "single points of a free atom or molecule in VASP, in several spin states (r²SCAN, HSE06) (2 atoms): 40 s on 16 vCPUs (AMD EPYC)."]}